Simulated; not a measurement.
{"formula": "BaMg2As2", "space_group": "P-3m1", "property": "core-level binding energy in X-ray photoemission", "of": {"line": "Mg 2p3/2"}, "method": {"name": "HSE06 without the valence electrons' spin–orbit coupling, with a core electron taken out of one atom in a supercell of 45 atoms, and the valence electrons relaxed (ΔSCF)", "program": "dft", "known_error": "In our tests without moments, this calculation in HSE06 missed 25 measured lines of B to Ti by 0.45 eV on average, mostly on the low side."}, "notes": ["The hole leaves the supercell charged. The DFT code adds 0.25 eV for its periodic images, with the electrons' permittivity of 7.8 to 8.0 that it gives in r²SCAN.", "Counted from the valence band's top, an energy tells as much of that top as of the atom's charge, and a spectrum that is counted from the Fermi level would lie higher.", "The energies are the calculation's own, with no measured line to set their scale. In the supercell, the DFT code's search for a lower state of the electrons was off. Satellites, vibrations and surfaces are left out.", "The remaining notes are on the crystal's structure and ground state.", "The gap in r²SCAN+rVV10 is typically 20 to 30% too narrow, by our tests."], "values": {"binding_energy_from_the_valence_band_top_eV": 49.35, "counted_from": "the valence band's top"}, "structure": {"cell": {"a": 4.47, "c": 7.724}, "sites": [["Ba", "1a", 0, 0, 0], ["Mg", "2d", "1/3", "2/3", 0.3772], ["As", "2d", "1/3", "2/3", 0.7265]], "relaxed_in": "r²SCAN+rVV10", "starting_structure": "a calculated one from the Materials Project"}, "ground_state": {"method": "r²SCAN+rVV10", "program": "dft", "energy_above_hull_meV_per_atom": 0, "magnetic_order": "none"}, "notes_on_the_results": {"notes": ["The same calculation in plain r²SCAN gives 50.90 eV. Part of that difference is the core's own, and alike in all of the element's crystals."]}, "run_times": {"this_property": ["HSE06 single point (5 atoms, 81 k-points): 7 s on 16 vCPUs (AMD EPYC).", "r²SCAN DFPT permittivity and Born charges with their ground state (5 atoms, 196 k-points, 196-point k-mesh for the density and further k-points of its own for the field's response): 18 s on 16 vCPUs (AMD EPYC).", "pydefect, image-charge correction: 1 s on 4 vCPUs (Intel Xeon).", "HSE06 ΔSCF core-level binding energy from a ground state and a spin-polarised core-hole run (45 atoms, 9 k-points): 12 min on 32 vCPUs (AMD EPYC).", "r²SCAN+rVV10 single point (5 atoms, 81 k-points): 5 s on 4 vCPUs (AMD EPYC).", "r²SCAN single point (5 atoms, 81 k-points): 5 s on 4 vCPUs (Intel Xeon).", "r²SCAN ΔSCF core-level binding energy from a ground state and a spin-polarised core-hole run (45 atoms, 9 k-points): 41 s on 16 vCPUs (AMD EPYC).", "Together these used 6.5 vCPU-hours."]}}